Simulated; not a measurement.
{"formula": "NbOF3", "space_group": "P-42_1m", "property": "band gap", "method": {"name": "HSE06, without phonons or spin–orbit coupling, but for the values that name the coupling", "program": "dft"}, "notes": ["HSE06's band edges were sought on its k-mesh, at points where the ground state's bands lie at or near their edges, and where its own levels pointed to a narrower gap. So a place that symmetry doesn't fix is usually taken from those bands, and is only rough.", "Coordinates of k are in the reciprocal axes of the conventional cell."], "values": {"band_gap_eV": 5.54, "gap_type": "indirect", "valence_top_at": "near k = (0.37, 0.37, 0.1)", "conduction_bottom_at": "Γ", "least_direct_gap_eV": 5.61, "least_direct_gap_at": "Γ", "band_gap_with_spin_orbit_eV": 5.54}, "structure": {"cell": {"a": 8.292, "c": 3.85}, "sites": [["Nb", "4e", 0.1462, 0.6462, 0.2062], ["O", "4e", 0.1284, 0.6284, 0.7421], ["F", "4e", 0.3961, 0.8961, 0.7545], ["F", "8f", 0.1341, 0.1221, 0.7513]], "relaxed_in": "r²SCAN+rVV10", "starting_structure": "a calculated one from the Open Quantum Materials Database"}, "ground_state": {"method": "r²SCAN+rVV10", "program": "dft", "energy_above_hull_meV_per_atom": 61, "band_gap_eV": 4.44, "magnetic_order": "none"}, "notes_on_the_results": {"notes": ["Spin–orbit coupling doesn't change the gap in r²SCAN on this structure, and so is taken not to change HSE06's.", "The remaining notes are on the crystal's structure and ground state.", "The crystal lies 61 meV per atom above another structure of this formula, one from our own calculations in space group Cmcm."], "on_the_method": {"known_error": "In our tests on 35 oxides of early transition metals to which it gave over 4 eV, HSE06's gap was always wider than the measured one, mostly an edge of absorption, by 1.0 eV on average."}}, "run_times": {"this_property": ["HSE06 single point with band energies (20 atoms, 45 k-points, bands at 6 k-points): 31 s on 16 vCPUs (Intel Xeon).", "r²SCAN single point, 2 runs (20 atoms): 10 s (32 k-points) and 20 s (160 k-points) on 4 vCPUs (Intel Xeon).", "r²SCAN single point with band energies, 2 runs (20 atoms, 32 k-points): 11 s (bands at 34 k-points) and 16 s (bands at 15 k-points) on 4 vCPUs.", "r²SCAN+SOC single point with band energies (20 atoms, 32 k-points, with a search for the band edges over many further k-points): 39 s on 16 vCPUs (AMD EPYC).", "Together these used 22 vCPU-minutes.", "Of these, the runs added for a study of the band edges with spin–orbit coupling (methods run: r²SCAN, r²SCAN+SOC) used 14 vCPU-minutes.", "A calculation may also rest on runs that weren't added for it."]}}